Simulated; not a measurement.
{"formula": "Hg3SnTe2F6", "space_group": "C2/m", "property": "relaxed structure and formation energy", "method": {"name": "r²SCAN+rVV10", "program": "dft"}, "notes": ["A learned potential took the relaxation's first steps, and DFT finished it. No distortion of lower symmetry was looked for, except any that an order of spins or orbitals brings, so the crystal may be unstable against one.", "The values with spin–orbit coupling rest on a further run, with no atom moved. All the others leave it out.", "The hull is built from a list of measured and predicted phases of these elements, in the same method. Most of those were relaxed by a learned potential and then loosely by DFT, which in a few left the potential's cell as it was.", "A label such as Hg1 counts that element's sites, in the structure's order.", "Our list of phases has no other structure of this formula, so none was compared.", "The gap of a halide in r²SCAN+rVV10 is typically 25 to 35% too narrow, by our tests."], "structure": {"cell": {"a": 13.652, "b": 7.253, "c": 4.962, "beta": 100.2}, "sites": [["Hg", "2a", 0, 0, 0], ["Hg", "4f", 0.25, 0.25, 0.5], ["Sn", "2d", 0, 0.5, 0.5], ["Te", "4i", 0.198, 0, 0.1058], ["F", "4i", 0.3936, 0, 0.7229], ["F", "8j", 0.0739, 0.3011, 0.7232]], "relaxed_in": "r²SCAN+rVV10", "before_relaxation": {"source": "a calculated one from the Alexandria database", "space_group": "C2/m", "cell": {"a": 14.246, "b": 7.262, "c": 5.459, "beta": 105.47}, "sites": [["Hg", "2a", 0, 0, 0], ["Hg", "4f", 0.25, 0.25, 0.5], ["Sn", "2d", 0, 0.5, 0.5], ["Te", "4i", 0.1965, 0, 0.1199], ["F", "4i", 0.4008, 0, 0.7027], ["F", "8j", 0.0785, 0.2996, 0.7171]]}}, "values": {"formation_energy_eV_per_atom": -1.731, "energy_above_hull_meV_per_atom": 0, "cohesive_energy_eV_per_atom": 3.07, "band_gap_eV": 2.71, "gap_is_direct": false, "least_direct_gap_eV": 2.93, "density_g_per_cm3": 7.48, "volume_Å3_per_atom": 20.15, "magnetic_order": "none", "formation_energy_with_spin_orbit_eV_per_atom": -1.725, "band_gap_with_spin_orbit_eV": 2.64, "least_direct_gap_with_spin_orbit_eV": 2.81, "dimensions_of_bonding": 3, "is_polar": false, "nearest_neighbours_Å": {"Sn–F": 1.98, "Hg–Te": 2.66}, "neighbours": {"Hg1": "2 Te at 2.66 Å (180° apart)", "Hg2": "2 Te at 2.67 Å and 2 F at 2.75 Å [HgTe₂F₂, flat, with angles of 86, 94 and 180°; 2 more F at 2.84 Å]", "Sn": "6 F at 1.98 Å [SnF₆ octahedron, angles 87 to 93°]", "Te": "3 Hg (1 at 2.66 and 2 at 2.67 Å)", "F1": "1 Sn at 1.98 Å and 2 Hg at 2.75 Å", "F2": "1 Sn at 1.98 Å"}, "shortest_distances_of_other_pairs_Å": {"Hg–Hg": 3.63, "Hg–Sn": 3.86}, "lowest_mixture_of_other_formulas": [{"formula": "Hg2SnF6", "space_group": "P-1", "share_of_atoms": 0.477, "formation_energy_eV_per_atom": -2.155, "structure_is_by_analogy": true}, {"formula": "HgTe", "space_group": "F-43m", "share_of_atoms": 0.288, "formation_energy_eV_per_atom": -0.161, "structure_is_from": "the Materials Project"}, {"formula": "SnF3", "space_group": "C2/c", "share_of_atoms": 0.121, "formation_energy_eV_per_atom": -2.645, "structure_is_by_analogy": true}, {"formula": "TeF4", "space_group": "P2_12_12_1", "share_of_atoms": 0.114, "formation_energy_eV_per_atom": -2.272, "structure_is_from": "the Materials Project"}], "energy_above_that_mixture_meV_per_atom": -77}, "notes_on_the_results": {"notes": ["Through its 2 Te, Hg1 shares corners with 4 Hg (Hg–Te–Hg 106°). Through its 2 Te and 2 F, Hg2 shares edges with 2 Hg, and corners with 2 Hg (Hg–Te–Hg 106°) and 2 Sn. Through its 6 F, Sn shares corners with 4 Hg.", "The formation energy is relative to solid Hg, grey Sn, trigonal Te and F₂ molecules.", "No moments survive from a start with parallel spins.", "The band gap is indirect, from the zone-boundary point k = (1, 0, 0) to a point near k = (0.02, 0, −0.06). The least direct gap lies at a point near k = (0.02, 0, 0.06). Here k is in the reciprocal axes of the conventional cell."], "on_the_method": {"known_error": "On compounds with a large volume per atom in our tests, it missed measured formation enthalpies by 0.06 eV per atom and volumes by 1.7% on average. Its competing phases and elements may have used any of our builds. Put on one zero, their energies agreed within 0.13 meV per atom in nine of ten, but about one magnetic run in fifty ended in another state."}}, "run_times": {"relaxation_and_ground_state": ["The learned potential PET-MAD, first guess at the structure, which DFT may not use (12 atoms): 12 s on 4 vCPUs (AMD EPYC).", "r²SCAN+rVV10 single point, 2 runs (12 atoms): 9 s (30 k-points) and 20 s (48 k-points, spin-polarised) on 4 vCPUs (Intel Xeon).", "r²SCAN+rVV10 relaxation, 2 runs (12 atoms): 13 s (175 k-points, 2 steps) and 23 s (48 k-points, 9 steps) on 16 vCPUs (Intel Xeon).", "r²SCAN+rVV10 single point with band energies, 2 runs (12 atoms, 48 k-points): 11 s (bands at 49 k-points) and 12 s (bands at 105 k-points) on 16 vCPUs (Intel Xeon).", "r²SCAN+rVV10 single point with band energies (12 atoms, 48 k-points, bands at 20 k-points): 17 s on 4 vCPUs (Intel Xeon).", "r²SCAN+rVV10+SOC single point with band energies (12 atoms, 30 k-points, bands at 13 k-points): 19 s on 16 vCPUs (Intel Xeon).", "Together these used 25 vCPU-minutes."]}}